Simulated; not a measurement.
{"guest": "Sb", "face": "Rh(100)", "about": "Sb in place of Rh, from the face inwards. That bears on whether it gathers at the face of a growing film of Rh, or is buried in it.", "method": "Plane-wave PAW DFT in VASP 6.6.1, with its usual datasets at 450 eV. rev-vdW-DF2 made the structures, from the proposals of the learned potential PET-MAD. RPBE, BEEF-vdW and r²SCAN+rVV10 are single points on those, with all lengths scaled to each one's own lattice. The face is an ideal one, in a small cell with no other defect, and energies are electronic unless they say otherwise. The slab is Rh48, 9.4 Å thick with its lowest 16 atoms held, in a cell of 0.58 nm² by 23 Å. Its k-mesh is 3×3 for structures and 5×5 for energies, which are extrapolated from a Gaussian smearing of 0.2 eV, and have a dipole correction. The slab's runs have no spin, and each state was tested for a magnet from one start in rev-vdW-DF2. Against rev-vdW-DF2's, lengths are +1.2% in RPBE, +1.2% in BEEF-vdW, -0.3% in r²SCAN+rVV10. The guest is counted from SbH3 less 3/2 H2, in the gas, and the atom that it replaces from solid Rh.", "search": "One Rh atom was replaced in each of 3 of its planes. At each site, PET-MAD relaxed 32 starts up to 1.5 Å off the site, and DFT the lowest one or two that stayed within 2.4 Å of it and left the other atoms on theirs. Any structure in which whole planes of the film had slid was set aside, even if lower, since these values are for the unfaulted film. The guest may be lower between the atoms, on top of the face, or where a neighbour has filled the site, none of which is sought here, and nor is any barrier.", "known_errors": ["Our check against measurements, mostly quoted ones, had only lone atoms in pure metals, with no halogen and only two on a lattice site. It added the interstitials' zero-point energies. For the deepest H's energy against the enthalpy of solution in the bulk, in 14 cases (H), rev-vdW-DF2 was off by a mean 0.11 eV (24% of their mean size), and by 21% in the changes between them, which met our mark. The first figure is 42% in RPBE, 52% in BEEF-vdW and 23% in r²SCAN+rVV10. For the face's state against the deepest, beside the enthalpy of segregation, in 15 cases (C, S, Si and H), rev-vdW-DF2 was off by a mean 0.29 eV (23% of their mean size), and by 56% in the changes between them, which missed our mark. The first figure is 25% in RPBE, 25% in BEEF-vdW and 30% in r²SCAN+rVV10. Those on a lattice site were off by 0.70 eV (50%) and 0.75 eV (79%), against measurements that we had marked beforehand as weak.", "In random samples, the differences between a case's states and tops moved by a mean 0.01 eV (1% of their mean size) and at most 0.10 eV, in 174 cases, with two more k-points each way in rev-vdW-DF2. Lone atoms' formation energies then moved by a mean 0.01 eV (1% of their mean size) and at most 0.14 eV, in 171 cases. The Bader charges' grid wasn't tested.", "Our DFT code, a second code with its own datasets, differed on the energies between states and tops by a mean 0.02 eV (1% of their mean size) and at most 0.14 eV, in 122 cases, and in r²SCAN+rVV10 by a mean 0.02 eV (1% of their mean size) and at most 0.15 eV, in 122 cases. It didn't repeat the formation energies.", "On lattice sites, a larger slab moved those differences in rev-vdW-DF2 by a mean 0.11 eV (13% of their mean size) and at most 0.53 eV, in 18 cases, and the formation energies by a mean 0.09 eV (5% of their mean size) and at most 0.59 eV, in 20 cases.", "Between the atoms, a larger slab moved those differences in rev-vdW-DF2 by a mean 0.08 eV (4% of their mean size) and at most 0.37 eV, in 9 cases, and the formation energies by a mean 0.05 eV (4% of their mean size) and at most 0.20 eV, in 9 cases.", "With three times the starts, on the same potential, 1 of 119 states and 1 of 15 tops were new or over 0.05 eV lower."], "sites": [{"site_under_the_outermost_atoms_Å": 0.0, "the_guest_lies": "in the site", "formation_energy_eV": {"rev-vdW-DF2": -3.64, "RPBE": -3.0, "BEEF-vdW": -3.37, "r²SCAN+rVV10": -3.76, "range": "0.76 eV, 22% of their mean size", "signs": "agree"}, "energy_over_that_at_3.7_Å_eV": {"rev-vdW-DF2": -1.93, "RPBE": -1.68, "BEEF-vdW": -1.61, "r²SCAN+rVV10": -1.98, "range": "0.37 eV, 21% of their mean size", "signs": "agree"}, "in_rev-vdW-DF2": {"move_off_the_site_Å": 0.35, "height_over_the_clean_face's_outermost_atoms_Å": 0.35, "nearest_neighbours_Å": {"Rh": [2.76, 2.76, 2.76, 2.76, 2.89, 2.89, 2.89, 2.9]}, "bader_charge_e": 0.45, "largest_move_of_a_film_atom_Å": 0.05, "it_and_its_neighbours_Å": "Sb 0.00 0.00 0.35; Rh 1.93 1.93 0.01; Rh 1.93 -1.93 0.01; Rh -1.93 1.93 0.01; Rh -1.93 -1.93 0.01; Rh 1.91 0.00 -1.83; Rh 0.00 1.91 -1.83; Rh 0.00 -1.91 -1.83; Rh -1.91 0.00 -1.83"}}, {"site_under_the_outermost_atoms_Å": 1.8, "the_guest_lies": "in the site", "formation_energy_eV": {"rev-vdW-DF2": -1.84, "RPBE": -1.46, "BEEF-vdW": -1.94, "r²SCAN+rVV10": -1.96, "range": "0.50 eV, 28% of their mean size", "signs": "agree"}, "energy_over_that_at_3.7_Å_eV": {"rev-vdW-DF2": -0.14, "RPBE": -0.15, "BEEF-vdW": -0.18, "r²SCAN+rVV10": -0.18, "range": "0.04 eV, 25% of their mean size", "signs": "agree"}, "in_rev-vdW-DF2": {"move_off_the_site_Å": 0.08, "height_over_the_clean_face's_outermost_atoms_Å": -1.75, "nearest_neighbours_Å": {"Rh": [2.68, 2.68, 2.68, 2.68, 2.72, 2.72, 2.72, 2.72, 2.78, 2.78, 2.78, 2.78]}, "bader_charge_e": 0.82, "largest_move_of_a_film_atom_Å": 0.1, "it_and_its_neighbours_Å": "Sb 0.00 0.00 -1.75; Rh 1.95 0.00 0.08; Rh 0.00 -1.95 0.08; Rh -1.95 0.00 0.08; Rh 0.00 1.95 0.08; Rh 1.92 -1.92 -1.81; Rh 1.92 1.92 -1.81; Rh -1.92 1.92 -1.81; Rh -1.92 -1.92 -1.81; Rh 1.93 0.00 -3.75; Rh 0.00 -1.93 -3.75; Rh 0.00 1.93 -3.75; Rh -1.93 0.00 -3.75"}}, {"site_under_the_outermost_atoms_Å": 3.7, "the_guest_lies": "in the site", "formation_energy_eV": {"rev-vdW-DF2": -1.71, "RPBE": -1.32, "BEEF-vdW": -1.76, "r²SCAN+rVV10": -1.78, "range": "0.46 eV, 28% of their mean size", "signs": "agree"}, "in_rev-vdW-DF2": {"move_off_the_site_Å": 0.02, "height_over_the_clean_face's_outermost_atoms_Å": -3.71, "nearest_neighbours_Å": {"Rh": [2.74, 2.74, 2.74, 2.74, 2.74, 2.74, 2.74, 2.74, 2.75, 2.75, 2.75, 2.75]}, "bader_charge_e": 0.7, "largest_move_of_a_film_atom_Å": 0.09, "it_and_its_neighbours_Å": "Sb 0.00 0.00 -3.71; Rh 1.94 -1.94 -3.70; Rh -1.94 -1.94 -3.70; Rh 1.94 1.94 -3.70; Rh -1.94 1.94 -3.70; Rh -1.93 0.00 -5.66; Rh 0.00 -1.93 -5.66; Rh 0.00 1.93 -5.66; Rh 1.93 0.00 -5.66; Rh 0.00 -1.92 -1.74; Rh 1.92 0.00 -1.74; Rh -1.92 0.00 -1.74; Rh 0.00 1.92 -1.74"}}], "run_times": ["rev-vdW-DF2 single points on a crystal at several volumes in VASP (1 atoms): 361 s on 16 vCPUs (AMD EPYC).", "RPBE single points on a crystal at several volumes in VASP (1 atoms): 28 s on 16 vCPUs (Intel Xeon).", "BEEF-vdW single points on a crystal at several volumes in VASP (1 atoms): 242 s on 16 vCPUs (Intel Xeon).", "r²SCAN+rVV10 single points on a crystal at several volumes in VASP (1 atoms): 82 s on 16 vCPUs (AMD EPYC).", "a search with the learned potential PET-MAD, 4 runs (48 atoms): 35 to 83 s each on 16 vCPUs (AMD EPYC, Intel Xeon).", "rev-vdW-DF2 relaxation of a slab in VASP, with the learned potential PET-MAD choosing the steps, 5 runs (48 atoms): 575 to 1,045 s each on 16 vCPUs (AMD EPYC).", "rev-vdW-DF2 single point on a slab in VASP, with Bader's charges by critic2, 4 runs (48 atoms): 754 to 1,113 s each on 16 vCPUs (AMD EPYC, Intel Xeon).", "RPBE, BEEF-vdW and r²SCAN+rVV10 single points on a slab in VASP, 4 runs (48 atoms): 3,958 to 6,475 s each on 16 vCPUs (AMD EPYC, Intel Xeon).", "rev-vdW-DF2 test for spin in VASP, 4 runs (48 atoms): 1,835 to 4,755 s each on 16 vCPUs (AMD EPYC, Intel Xeon).", "rev-vdW-DF2 relaxation of a molecule, and its single points in four functionals, in VASP, 2 runs (2 to 4 atoms): 132 to 213 s each on 16 vCPUs (AMD EPYC)."]}